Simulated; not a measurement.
{"formula": "Ba2SmReO6", "space_group": "Fm-3m", "property": "plasma frequency and Fermi velocity", "method": {"name": "r²SCAN", "program": "Our DFT code and BoltzTraP2 26.3.1", "known_error": "In our tests on 28 metals, its plasma frequencies missed the measured ones by 13% in the median and were mostly too high, most of all in the magnets Fe and FeSn, at 1.7 and 2.6 times the measured."}, "notes": ["BoltzTraP2 interpolated the bands from 213 irreducible k-points. The sums over the Fermi surface are at 300 K, without spin–orbit coupling, averaged over magnetic domains. The plasma frequency is Drude's, unscreened. All electrons are taken to have one mean free path λ, which isn't calculated. Correlations that make electrons heavier are left out.", "These are the figures of the magnetic order that is given, and can change much with that order.", "The remaining notes are on the crystal's structure and ground state.", "Sm is calculated as trivalent, with its 4f electrons held in the core, so their moment and levels are left out. Its PAW file is pslibrary's, regenerated with an added f projector that was set by agreement with VASP.", "Without a U, r²SCAN can turn an insulating oxide or halide with moments into a metal.", "The ground state's values with spin–orbit coupling are our DFT code's without it, plus the changes that VASP finds in r²SCAN, since our DFT code can't add it with our PAW files that hold 4f electrons in the core.", "The magnetic orders were compared without spin–orbit coupling, which is strong on Re, and can change which is lowest.", "r²SCAN can give a metal moments that are too large, or that the real one lacks, and can choose the wrong order."], "caution": "The crystal's structure or ground state is in some doubt; see the notes after the results.", "values": {"plasma_frequency_eV": 1.7, "rms_fermi_velocity_1e5_m_per_s": 2.08, "resistivity_times_mean_free_path_1e-16_ohm_m2": 36.3}, "structure": {"cell": {"a": 8.483}, "sites": [["Ba", "8c", 0.25, 0.25, 0.25], ["Sm", "4a", 0, 0, 0], ["Re", "4b", 0.5, 0.5, 0.5], ["O", "24e", 0.269, 0, 0]], "relaxed_in": "r²SCAN", "starting_structure": "a calculated one from the Materials Project"}, "ground_state": {"method": "r²SCAN", "program": "our DFT code", "energy_above_hull_meV_per_atom": 0, "magnetic_order_without_4f_moments": "antiferromagnetic"}, "notes_on_the_results": {"notes": ["On their own k-mesh, these sums have 0.39 states per eV and atom at the Fermi level.", "The remaining notes are on the crystal's structure and ground state.", "The Re ions lie on a symmetry axis and, by a rough count from the net moment, may have their d level partly filled. Uniform strains that split it led to no clearly lower state, but no run started from a Jahn–Teller distortion that alternates from ion to ion. So r²SCAN could have missed a gap that needs such a distortion, or an order of the orbitals or charges."]}, "run_times": {"this_property": ["Our DFT code, r²SCAN single point with band energies, 5 runs (20 atoms, 320 k-points, spin-polarised): from 22 s (bands at 35 k-points) to 81 s (bands at 320 k-points) on 16 vCPUs (AMD EPYC), summing to 4.5 min.", "BoltzTraP2, band interpolation and Boltzmann transport, 3 runs (20 atoms, 6 bands): from 3 s (35 irreducible k-points) to 4 s (213 irreducible k-points) on 4 vCPUs (AMD EPYC), summing to 10 s.", "Together these used 73 vCPU-minutes."]}}